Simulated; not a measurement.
{"formula": "CoFeO(PO4)", "space_group": "Pnma", "property": "lattice thermal conductivity", "of": {"temperature_K": 600}, "method": {"name": "the phonons' Boltzmann equation with three-phonon, four-phonon and isotope scattering but none by spins, and wave-like tunnelling between branches, on forces from r²SCAN+U", "program": "The DFT code, phono3py 4.13 and FourPhonon 1.3, with our own scripts for the force constants", "known_error": "In our test of r²SCAN near 300 K on 7 crystals with such strongly damped phonons, it was typically a factor of 1.4 from the measured value, and mostly too low. None of those was a metal or a magnet, or held hydrogen."}, "notes": ["The conductivity is a mean over directions, for the perfect lattice as it is at 0 K, whether or not that survives to this temperature.", "The force constants were fitted to the forces in 46 randomly displaced supercells, with Born charges found by perturbation theory with PBEsol+U, on the crystal as relaxed in that, with a U of 3.32 eV on Co and 3.5 eV on Fe.", "The forces are those of the antiferromagnetic state that was calculated, at 0 K. Heat that the spins carry is left out, and so is their scattering of phonons. That scattering would lower the lattice's part, above all where the spins are disordered. In our test at 300 K, MnF₂, MnO and MnTe, and NiO and Fe₂O₃ with a U, came out at 0.7 to 1.4 times their measured conductivities, but Cr₂O₃ at 3.4 times.", "The strongest bonds set the cubic forces' share, which says little of a loosely held atom.", "The carriers' medians are weighted by the heat that each mode carries, and that of the free path needn't be the product of the other two. These medians follow whichever modes still carry the heat, so more scattering can raise them.", "Branches are counted from the lowest at each wavevector.", "The phonons' mesh has 175 wavevectors, and a listed mode's share of the heat is that of all its equivalent wavevectors together. The modes nearest Γ also stand for the longer waves that the mesh misses, so their shares, and those of the lowest frequencies, depend on the mesh. The four-phonon rates are sampled at random, so the lifetime and share of a mode that is scattered mostly that way can be far off.", "Tunnelling between branches is in the conductivity, and is left out of the shares of the heat and of the medians.", "An element's sites are numbered in the order in which the structure lists them.", "The heat capacity and the diffusivity too are the vibrations' alone.", "Wavevectors q are in the reciprocal axes of the conventional cell.", "The remaining notes are on the crystal's structure and ground state.", "In our tests on oxides, the gap in r²SCAN with a U missed measured ones by 0.5 eV on average, and was about as often too wide as too narrow.", "r²SCAN+U can choose the wrong magnetic order, or give one to a crystal that really has none."], "caution": "Some of these results are doubtful; see the notes after them.", "structure": {"cell": {"a": 7.251, "b": 6.474, "c": 7.474}, "sites": [["Co", "4a", 0, 0, 0], ["Fe", "4c", 0.1486, 0.25, 0.2879], ["P", "4c", 0.3751, 0.25, 0.8625], ["O", "4c", 0.0489, 0.25, 0.5248], ["O", "4c", 0.201, 0.25, 0.9821], ["O", "4c", 0.4002, 0.25, 0.3527], ["O", "8d", 0.1299, 0.5587, 0.2398]], "relaxed_in": "r²SCAN+U (U = 2.3 eV on Co and 2.5 eV on Fe)", "starting_structure": "a measured one from the Crystallography Open Database"}, "values": {"conductivity_W_per_m_K": 2.1, "conductivity_by_axis_W_per_m_K": {"a": 1.7, "b": 2.7, "c": 1.8}, "isotopically_pure_conductivity_W_per_m_K": 2.1, "conductivity_in_100_nm_grains_W_per_m_K": 1.8, "conductivity_by_axis_within_one_100_nm_grain_W_per_m_K": {"a": 1.5, "b": 2.4, "c": 1.6}, "frequency_below_which_heat_is_carried_in_100_nm_grains_cm-1": {"50%": 78, "90%": 344}, "percent_of_heat_by_the_lowest_three_branches_in_100_nm_grains": 64, "lattice_thermal_diffusivity_mm2_per_s": 0.61, "isochoric_heat_capacity_MJ_per_m3_K": 3.34, "heat_carriers": {"median_free_path_nm": 8.6, "median_speed_km_per_s": 3.3, "median_lifetime_ps": 2.4, "percent_of_heat_capacity_that_carries_half_the_heat": 0.6}, "frequency_below_which_heat_is_carried_cm-1": {"50%": 66, "90%": 314}, "percent_of_heat_by_frequency_cm-1": {"0 to 50": 30, "50 to 100": 40, "100 to 150": 10, "150 to 200": 5, "200 to 250": 3, "250 to 300": 2, "300 to 350": 2, "350 to 400": 2, "400 to 450": 1, "450 to 500": 0, "over 500": 5}, "percent_of_heat_by_branch": {"1": 22, "2": 28, "3": 20, "4": 2, "5": 1, "6": 1, "7 to 96": 26}, "modes_that_carry_the_most_heat": [{"branch": 2, "at": "q = (0, 1/7, 0)", "equivalent_wavevectors": 2, "frequency_cm-1": 31, "speed_km_per_s": 4.1, "lifetime_ps": 19, "percent_of_heat": 5.0}, {"branch": 3, "at": "q = (0, 1/7, 0)", "equivalent_wavevectors": 2, "frequency_cm-1": 60, "speed_km_per_s": 7.8, "lifetime_ps": 5.2, "percent_of_heat": 4.8}, {"branch": 2, "at": "q = (0, 0, 1/5)", "equivalent_wavevectors": 2, "frequency_cm-1": 37, "speed_km_per_s": 4.0, "lifetime_ps": 14, "percent_of_heat": 4.5}, {"branch": 1, "at": "q = (0, 1/7, 0)", "equivalent_wavevectors": 2, "frequency_cm-1": 27, "speed_km_per_s": 3.6, "lifetime_ps": 18, "percent_of_heat": 3.5}, {"branch": 3, "at": "q = (1/5, 0, 0)", "equivalent_wavevectors": 2, "frequency_cm-1": 62, "speed_km_per_s": 6.2, "lifetime_ps": 4.2, "percent_of_heat": 3.4}, {"branch": 2, "at": "q = (1/5, 0, 1/5)", "equivalent_wavevectors": 4, "frequency_cm-1": 49, "speed_km_per_s": 3.7, "lifetime_ps": 6.4, "percent_of_heat": 3.0}, {"branch": 3, "at": "q = (1/5, 1/7, 0)", "equivalent_wavevectors": 4, "frequency_cm-1": 82, "speed_km_per_s": 6.1, "lifetime_ps": 2.4, "percent_of_heat": 2.9}, {"branch": 1, "at": "q = (1/5, 0, 0)", "equivalent_wavevectors": 2, "frequency_cm-1": 33, "speed_km_per_s": 3.5, "lifetime_ps": 11, "percent_of_heat": 2.7}], "heat_capacity_weighted_anharmonic_linewidth_percent_of_frequency": 5.4, "cubic_forces_at_classical_thermal_displacements_percent_of_harmonic": 20, "four_phonon_percent_of_heat_carrying_phonons_scattering": 21, "tunnelling_percent_of_conductivity": 35}, "ground_state": {"method": "r²SCAN+U", "program": "dft", "energy_above_hull_meV_per_atom": 0, "magnetic_order": "antiferromagnetic"}, "notes_on_the_results": {"notes": ["The conductivity would be 22% higher without four-phonon scattering, and unchanged in the relaxation-time approximation.", "Our own correction for the longest sound waves, which phono3py's mesh samples poorly, gives 11% of the conductivity.", "The grains' walls are taken to scatter every phonon. The conductivity in grains includes 0.71 W/(m K) of tunnelling, which was calculated again with the walls' scattering added to the modes' widths. The values by axis within one grain include tunnelling.", "Tunnelling isn't calculated again for the mean values without four-phonon scattering and with one isotope of each element, but is held at 0.71 W/(m K).", "By the fitted force constants, the lowest optical mode at Γ is 93 cm⁻¹, with 44% of its kinetic energy on Fe, 25% on O (13% on O4), 19% on Co and 12% on P; and the lowest mode of the waves that double the cell, at q = (1/2, 0, 0), is 62 cm⁻¹, moving the atoms mostly along c, with 35% of its kinetic energy on Fe, 34% on O (15% on O4), 16% on Co and 15% on P. A mode can be low because its atoms are heavy, so these shares needn't show which atom is held most loosely.", "At 600 K its phonons are strongly damped. Heat then also shifts their frequencies, which is left out, and can change the value by a third or more.", "A separate calculation of its harmonic spectrum, by frozen waves, found no imaginary mode at its own wavevectors."]}, "run_times": {"this_property": ["Drawing of randomly displaced supercells: 3 s on 4 vCPUs (Intel Xeon).", "r²SCAN+U single point, 50 runs (spin-polarised): from 58 s (96 atoms, 4 k-points) to 5.8 min (160 atoms, 2×2×2 k-mesh) on 16 vCPUs (AMD EPYC), summing to 2.2 h.", "PBEsol+U single point, 2 runs (32 atoms, 36 k-points, spin-polarised): 34 to 66 s each on 4 vCPUs (AMD EPYC).", "PBEsol+U single point (32 atoms, 120 k-points, spin-polarised): 35 s on 16 vCPUs (AMD EPYC).", "PBEsol+U search for the lowest filling of the orbitals (32 atoms, 8 k-points, spin-polarised, light settings): 2.9 min on 4 vCPUs (AMD EPYC).", "PBEsol+U relaxation (32 atoms, 36 k-points, spin-polarised, 7 steps): 26 s on 16 vCPUs (AMD EPYC).", "PBEsol+U single point with band energies, 2 runs (32 atoms, 120 k-points, spin-polarised): 49 s (bands at 60 k-points) and 66 s (bands at 76 k-points) on 16 vCPUs (AMD EPYC).", "PBEsol+U DFPT permittivity and Born charges with their ground state (32 atoms, 48 k-points, 192-point k-mesh for the field's response in a reduced basis, spin-polarised): 13 min on 16 vCPUs (AMD EPYC).", "phono3py and FourPhonon, phonon Boltzmann transport with three-phonon scattering and randomly sampled four-phonon processes, after a fit of force constants to given forces (32 atoms, 175 three-phonon q-points): 7.0 min on 16 vCPUs (AMD EPYC).", "Together these used 42 vCPU-hours."]}}